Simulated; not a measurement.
{"formula": "CdBeS2", "space_group": "Pna2_1", "property": "point defect", "of": {"defect": "Mn on Cd's site"}, "method": {"name": "HSE06 supercell at one k-point, with the atoms held where r²SCAN left them after a search in PBEsol, and corrected for its size", "program": "VASP 6.6.1, with our DFT code for the band gap and the permittivities, and pydefect 0.10.1 for the correction", "known_error": "Twelve levels of V to Ni in five semiconductors, none an oxide or halide, lay 0.2 eV too near the valence band on average and up to 0.75."}, "notes": ["Charges from +3 to −3 were calculated, in a supercell of 64 atoms whose images lie 11.8 Å apart. There, at one mean-value k-point, away from Γ, VASP relaxed 40 defect structures with PBEsol, and then, with r²SCAN, the best at each charge that the defect held. A relaxation stops, often at its first step in the second functional, once it is predicted to gain under 4 meV more in the first or 8 meV in the second, and that gain is counted. One that runs out of steps may have up to 50 meV left. The size correction (after Kumagai and Oba) uses a static permittivity of 8.5 to 9.1 by axis.", "Where Mn has a partly filled d or f shell, its levels are less sure, since its structures and spins come from semilocal functionals, and a hybrid too can misplace such a shell.", "Only the nearest neighbours are listed, so longer bonds may be left out.", "The remaining notes are on the crystal's structure and ground state.", "The gap in r²SCAN is typically 20 to 30% too narrow, by our tests."], "caution": "Some of these results are doubtful; see the notes after them.", "structure": {"cell": {"a": 6.443, "b": 7.657, "c": 6.196}, "sites": [["Cd", "4a", 0.0892, 0.1223, 0], ["Be", "4a", 0.0707, 0.6257, 0.0008], ["S", "4a", 0.0502, 0.596, 0.6592], ["S", "4a", 0.1111, 0.1543, 0.5927]], "relaxed_in": "r²SCAN", "starting_structure": "a calculated one from the Alexandria database"}, "values": {"host_band_gap_eV": 3.6, "stable_charges": [0], "transition_levels": []}, "ground_state": {"method": "r²SCAN", "program": "our DFT code", "energy_above_hull_meV_per_atom": 31, "magnetic_order": "none"}, "notes_on_the_results": {"notes": ["VASP then ran HSE06 on three of the defect's structures and on the perfect cell, with the atoms held. Those are the states that were stable in r²SCAN or might become so, with any other spin that lay lowest in PBEsol but that neither of the two could hold, and the hybrid hasn't tested any other charge. The valence-band top is the perfect cell's highest level, moved by r²SCAN's step from its k-point to the true top, and the gap of 3.6 eV is HSE06's by our DFT code.", "The defect is neutral at every Fermi level, with no level found in the gap. No positive state was found to be stable in the gap (though the crossing (+1/0) lies only 0.12 eV inside the valence band). No negative state was found to be stable in the gap (though the crossing (0/−1) lies only 0.40 eV inside the conduction band).", "Counting from the valence-band top, the study from r²SCAN's energies, in the same gap, has (+1/0) at 0.30 eV. Not all of that study's levels are settled.", "At a charge of 0, with five unpaired electrons and 98% of the atoms' spin on one Mn, it has 4 S at 2.44 to 2.47 Å, where Cd had 4 S at 2.54 Å.", "HSE06 often makes so wide a gap too narrow, by a few tenths of an eV or, in the widest, by over 2 eV, so levels may lie further from one edge or both than is given, and one just inside the true gap may be missed."]}, "run_times": {"this_property": ["Our DFT code, r²SCAN single point (16 atoms, 36 k-points): 12 s on 4 vCPUs (AMD EPYC).", "Our DFT code, HSE06 single point (16 atoms, 3×3×3 k-mesh): 41 s on 16 vCPUs (AMD EPYC).", "Our DFT code, r²SCAN single point with band energies (16 atoms, 64 k-points, bands at 4 k-points): 17 s on 4 vCPUs (AMD EPYC).", "Our DFT code, r²SCAN DFPT Γ-point phonons, permittivity and Born charges with their ground state (16 atoms, 36 k-points, further k-points of its own for the field's response): 2.8 min on 4 vCPUs (Intel Xeon 6975P-C).", "pydefect, finite-size charge corrections, 44 runs: 1 to 3 s each on 4 vCPUs, summing to 1.7 min.", "Its runs, timed or not, include those on the perfect crystal, and the semilocal search for the defect's structures."]}}